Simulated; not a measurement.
{"formula": "Ba2ZnGa7", "space_group": "P-4m2", "property": "Bader charges", "method": {"name": "r²SCAN, with Bader's analysis of the density", "program": "our DFT code", "known_error": "In our tests on over 100 crystals, our DFT code's and VASP's mean charges of an element differed by 0.01 e in the median, and by about 0.3 e at most, in perchlorates, where our DFT code's match a calculation with all the electrons."}, "notes": ["Sites are numbered by element in the order of the structure's list, and are given only where an element's atoms differ by 0.05 e or more.", "A Bader charge is not an oxidation state: in a salt it's usually smaller, and in an alloy it also counts how the atoms share the space.", "Our own script averages the atoms' charges, and gives any maximum of the density on a bond between two like atoms of a non-metal or metalloid to those atoms.", "Electrons between the atoms, as in an electride, count as an atom's unless the density has a maximum there."], "structure": {"cell": {"a": 4.522, "c": 10.829}, "sites": [["Ba", "2g", 0, 0.5, 0.25], ["Zn", "1a", 0, 0, 0], ["Ga", "1b", 0.5, 0.5, 0], ["Ga", "1c", 0.5, 0.5, 0.5], ["Ga", "1d", 0, 0, 0.5], ["Ga", "2g", 0, 0.5, 0.6296], ["Ga", "2g", 0, 0.5, 0.8727]], "relaxed_in": "r²SCAN", "starting_structure": "a calculated one from the Alexandria database"}, "values": {"mean_charges_e": {"Ba": 1.2, "Zn": -0.14, "Ga": -0.32}, "charges_of_unlike_sites_e": {"Ga1": -0.21, "Ga2": -0.22, "Ga3": -0.21, "Ga4": -0.39, "Ga5": -0.42}, "mean_basin_volumes_Å3": {"Ba": 26.0, "Zn": 19.1, "Ga": 21.5}}, "ground_state": {"method": "r²SCAN", "program": "our DFT code", "energy_above_hull_meV_per_atom": 1, "magnetic_order": "none"}, "run_times": {"this_property": ["Our DFT code, r²SCAN single point with Bader charges (10 atoms, 384 k-points): 40 s on 4 vCPUs (AMD EPYC)."]}}